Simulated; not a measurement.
{"formula": "La7Fe2Zn", "space_group": "P4/mbm", "property": "altermagnetism and spin splitting", "method": {"name": "r²SCAN", "program": "dft", "known_error": "Its classing of a given order agreed with a second analysis for all 137 antiferromagnets in our tests, so it is as sure as the calculated order and structure."}, "notes": ["The remaining notes are on the crystal's structure and ground state.", "r²SCAN puts the magnetic metals Cr, Fe and Co too low in energy beside many of their compounds, so one that has been made can seem unstable, most of all where that element is among its competing phases.", "r²SCAN can give a metal moments that are too large, or that the real one lacks, and can choose the wrong order."], "caution": "The crystal's structure or ground state is in some doubt; see the notes after the results.", "values": {"is_altermagnet": false, "largest_spin_moment_within_a_sphere_μB": 2.51, "best_other_order_less_best_altermagnet_meV_per_magnetic_atom": -69}, "structure": {"cell": {"a": 12.541, "c": 3.888}, "sites": [["La", "2c", 0, 0.5, 0.5], ["La", "4g", 0.1836, 0.6836, 0], ["La", "8j", 0.0607, 0.2056, 0.5], ["Fe", "4g", 0.3669, 0.8669, 0], ["Zn", "2a", 0, 0, 0]], "relaxed_in": "r²SCAN", "starting_structure": "a guess, made by putting other elements into another crystal's structure, and relaxing or resizing it with learned potentials"}, "ground_state": {"method": "r²SCAN", "program": "dft", "energy_above_hull_meV_per_atom": 132, "magnetic_order": "antiferromagnetic"}, "notes_on_the_results": {"notes": ["In the calculated order, spins are parallel out to 3.89 Å, and opposed in all of the Fe–Fe pairs at 4.72 Å and in all at 6.12 Å. The real crystal's pattern can be another.", "It isn't an altermagnet, since an inversion takes one spin's atoms to the other's, which makes the two spins' bands the same at every k-point. Of the orders that were searched, the best altermagnet lies 69 meV per Fe higher. That compares the best order of each sort on the structure and k-points of the search's rougher runs, and so leaves out what each gains by relaxing.", "The remaining notes are on the crystal's structure and ground state.", "In its magnetic order, a distortion shifts atoms by up to 0.04 Å, which is averaged out in the structure that is given."]}}